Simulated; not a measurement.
{"formula": "MnCo2GaN", "space_group": "P4/mmm", "property": "Bader charges", "method": {"name": "r²SCAN, with Bader's analysis of the density", "program": "our DFT code", "known_error": "In our tests on over 100 crystals, our DFT code's and VASP's mean charges of an element differed by 0.01 e in the median, and by about 0.3 e at most, in perchlorates, where our DFT code's match a calculation with all the electrons."}, "notes": ["A Bader charge is not an oxidation state: in a salt it's usually smaller, and in an alloy it also counts how the atoms share the space.", "Our own script averages the atoms' charges, and gives any maximum of the density on a bond between two like atoms of a non-metal or metalloid to those atoms.", "Electrons between the atoms, as in an electride, count as an atom's unless the density has a maximum there.", "The remaining notes are on the crystal's structure and ground state.", "r²SCAN can give a metal moments that are too large, or that the real one lacks, and can choose the wrong order.", "r²SCAN puts the magnetic metals Cr, Fe and Co too low in energy beside many of their compounds, so this crystal's energy above the hull may be too high."], "caution": "The crystal's structure or ground state is in some doubt; see the notes after the results.", "values": {"mean_charges_e": {"Mn": 0.85, "Co": 0.29, "Ga": 0.01, "N": -1.44}, "mean_basin_volumes_Å3": {"Mn": 10.1, "Co": 11.0, "Ga": 14.4, "N": 8.1}}, "structure": {"cell": {"a": 3.769, "c": 3.836}, "sites": [["Mn", "1a", 0, 0, 0], ["Co", "2e", 0, 0.5, 0.5], ["Ga", "1c", 0.5, 0.5, 0], ["N", "1b", 0, 0, 0.5]], "relaxed_in": "r²SCAN", "starting_structure": "a calculated one from the Alexandria database"}, "ground_state": {"method": "r²SCAN", "program": "our DFT code", "energy_above_hull_meV_per_atom": 172, "magnetic_order": "ferromagnetic", "kind_of_order_is_decided_in_this_method": false}, "notes_on_the_results": {"notes": ["The remaining notes are on the crystal's structure and ground state.", "The magnetic order is undecided, since the lowest states are too close to rank with confidence."]}, "run_times": {"this_property": ["Our DFT code, r²SCAN single point with Bader charges (5 atoms, 1,568 k-points, spin-polarised): 60 s on 4 vCPUs (AMD EPYC)."]}}